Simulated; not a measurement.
{"formula": "Ba2Mg3GaGe4", "space_group": "P-4m2", "property": "Bader charges", "method": {"name": "r²SCAN, with Bader's analysis of the density", "program": "our DFT code", "known_error": "In our tests on over 100 crystals, our DFT code's and VASP's mean charges of an element differed by 0.01 e in the median, and by about 0.3 e at most, in perchlorates, where our DFT code's match a calculation with all the electrons."}, "notes": ["Sites are numbered by element in the order of the structure's list, and are given only where an element's atoms differ by 0.05 e or more.", "A Bader charge is not an oxidation state: in a salt it's usually smaller, and in an alloy it also counts how the atoms share the space.", "Our own script averages the atoms' charges, and gives any maximum of the density on a bond between two like atoms of a non-metal or metalloid to those atoms.", "Electrons between the atoms, as in an electride, count as an atom's unless the density has a maximum there."], "structure": {"cell": {"a": 4.68, "c": 11.056}, "sites": [["Ba", "2g", 0, 0.5, 0.2534], ["Mg", "1a", 0, 0, 0], ["Mg", "2g", 0, 0.5, 0.6239], ["Ga", "1b", 0.5, 0.5, 0], ["Ge", "1c", 0.5, 0.5, 0.5], ["Ge", "1d", 0, 0, 0.5], ["Ge", "2g", 0, 0.5, 0.8699]], "relaxed_in": "r²SCAN", "starting_structure": "a calculated one from the Alexandria database"}, "values": {"mean_charges_e": {"Ba": 1.22, "Mg": 1.5, "Ga": 0.0, "Ge": -1.74}, "charges_of_unlike_sites_e": {"Ge1": -1.64, "Ge2": -1.63, "Ge3": -1.84}, "mean_basin_volumes_Å3": {"Ba": 27.8, "Mg": 7.2, "Ga": 21.8, "Ge": 35.8}}, "ground_state": {"method": "r²SCAN", "program": "our DFT code", "energy_above_hull_meV_per_atom": 57, "magnetic_order": "none"}, "run_times": {"this_property": ["Our DFT code, r²SCAN single point with Bader charges (10 atoms, 384 k-points): 28 s on 4 vCPUs (AMD EPYC)."]}}